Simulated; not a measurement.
{"formula": "K2CaMg5Si8O22(OH)2", "space_group": "C2", "property": "electric field gradients and quadrupole couplings", "method": {"name": "r²SCAN", "program": "dft", "known_error": "In our tests on 74 crystals, 83 quadrupole couplings of various elements lay typically 10% from the measured ones, and within 25% four times in five, though small ones can be far off."}, "notes": ["The gradients are for atoms at rest. Vzz is the tensor's principal value of largest size. A coupling is the size of eQVzz/h, for the isotope's tabulated quadrupole moment Q (Stone, IAEA, INDC(NDS)-0833, 2021). A site's number counts its element's sites in the structure's order.", "Our tests had no ²H. Where water or a CH₃, NH₃ or NH₄ group turns, a measured coupling is an average, and can be far smaller.", "The remaining notes are on the crystal's structure and ground state.", "The gap in r²SCAN is typically 20 to 30% too narrow, by our tests."], "caution": "Some of these results are doubtful; see the notes after them.", "values": {"sites": {"K1": {"Vzz_1e21_V_per_m2": 2.45, "asymmetry": 0.7, "isotope": "39K", "quadrupole_coupling_size_MHz": 3.58, "highest_NQR_line_MHz": 1.93}, "K2": {"Vzz_1e21_V_per_m2": 2.8, "asymmetry": 0.82, "isotope": "39K", "quadrupole_coupling_size_MHz": 4.09, "highest_NQR_line_MHz": 2.26}, "Ca": {"Vzz_1e21_V_per_m2": 3.42, "asymmetry": 0.92, "isotope": "43Ca", "quadrupole_coupling_size_MHz": 3.38, "highest_NQR_line_MHz": 0.658}, "Mg1": {"Vzz_1e21_V_per_m2": 0.62, "asymmetry": 0.07, "Vzz_axis": "at 61° to its shortest bond (to O)", "isotope": "25Mg", "quadrupole_coupling_size_MHz": 2.99, "highest_NQR_line_MHz": 0.896}, "Mg2": {"Vzz_1e21_V_per_m2": 0.56, "asymmetry": 0.38, "Vzz_axis": "at 82° to its shortest bond (to O)", "isotope": "25Mg", "quadrupole_coupling_size_MHz": 2.69, "highest_NQR_line_MHz": 0.785}, "Mg3": {"Vzz_1e21_V_per_m2": 0.47, "asymmetry": 0.8, "Vzz_axis": "at 51° to its shortest bond (to O)", "isotope": "25Mg", "quadrupole_coupling_size_MHz": 2.24, "highest_NQR_line_MHz": 0.614}, "Mg4": {"Vzz_1e21_V_per_m2": 1.03, "asymmetry": 0.71, "Vzz_axis": "at 84° to its shortest bond (to O)", "isotope": "25Mg", "quadrupole_coupling_size_MHz": 4.94, "highest_NQR_line_MHz": 1.37}, "Mg5": {"Vzz_1e21_V_per_m2": 0.99, "asymmetry": 0.97, "Vzz_axis": "at 70° to its shortest bond (to O)", "isotope": "25Mg", "quadrupole_coupling_size_MHz": 4.77, "highest_NQR_line_MHz": 1.27}, "H": {"Vzz_1e21_V_per_m2": 4.84, "asymmetry": 0.01, "isotope": "2H", "quadrupole_coupling_size_MHz": 0.335, "highest_NQR_line_MHz": 0.252}, "Si1": {"Vzz_1e21_V_per_m2": -6.16, "asymmetry": 0.35}, "Si2": {"Vzz_1e21_V_per_m2": -4.99, "asymmetry": 0.46}, "Si3": {"Vzz_1e21_V_per_m2": -2.27, "asymmetry": 0.42}, "Si4": {"Vzz_1e21_V_per_m2": 1.88, "asymmetry": 0.79}, "O1": {"Vzz_1e21_V_per_m2": 14.3, "asymmetry": 0.03, "isotope": "17O", "quadrupole_coupling_size_MHz": 8.86, "highest_NQR_line_MHz": 2.66}, "O2": {"Vzz_1e21_V_per_m2": 4.29, "asymmetry": 0.25, "isotope": "17O", "quadrupole_coupling_size_MHz": 2.65, "highest_NQR_line_MHz": 0.787}, "O3": {"Vzz_1e21_V_per_m2": 4.78, "asymmetry": 0.11, "isotope": "17O", "quadrupole_coupling_size_MHz": 2.96, "highest_NQR_line_MHz": 0.885}, "O4": {"Vzz_1e21_V_per_m2": 5.11, "asymmetry": 0.12, "isotope": "17O", "quadrupole_coupling_size_MHz": 3.17, "highest_NQR_line_MHz": 0.947}, "O5": {"Vzz_1e21_V_per_m2": 5.98, "asymmetry": 0.24, "isotope": "17O", "quadrupole_coupling_size_MHz": 3.7, "highest_NQR_line_MHz": 1.1}, "O6": {"Vzz_1e21_V_per_m2": 5.56, "asymmetry": 0.07, "isotope": "17O", "quadrupole_coupling_size_MHz": 3.44, "highest_NQR_line_MHz": 1.03}, "O7": {"Vzz_1e21_V_per_m2": 5.25, "asymmetry": 0.26, "isotope": "17O", "quadrupole_coupling_size_MHz": 3.25, "highest_NQR_line_MHz": 0.961}, "O8": {"Vzz_1e21_V_per_m2": 8.06, "asymmetry": 0.31, "isotope": "17O", "quadrupole_coupling_size_MHz": 4.99, "highest_NQR_line_MHz": 1.47}, "O9": {"Vzz_1e21_V_per_m2": 7.57, "asymmetry": 0.21, "isotope": "17O", "quadrupole_coupling_size_MHz": 4.69, "highest_NQR_line_MHz": 1.39}, "O10": {"Vzz_1e21_V_per_m2": 8.54, "asymmetry": 0.23, "isotope": "17O", "quadrupole_coupling_size_MHz": 5.28, "highest_NQR_line_MHz": 1.57}, "O11": {"Vzz_1e21_V_per_m2": 8.34, "asymmetry": 0.27, "isotope": "17O", "quadrupole_coupling_size_MHz": 5.16, "highest_NQR_line_MHz": 1.53}, "O12": {"Vzz_1e21_V_per_m2": 8.19, "asymmetry": 0.23, "isotope": "17O", "quadrupole_coupling_size_MHz": 5.07, "highest_NQR_line_MHz": 1.5}}}, "structure": {"cell": {"a": 10.192, "b": 18.083, "c": 5.279, "beta": 105.39}, "sites": [["K", "2a", 0, 0, 0], ["K", "2b", 0, 0.2115, 0.5], ["Ca", "2a", 0, 0.4364, 0], ["Mg", "2a", 0, 0.6269, 0], ["Mg", "2a", 0, 0.805, 0], ["Mg", "2b", 0, 0.5375, 0.5], ["Mg", "2b", 0, 0.7169, 0.5], ["Mg", "2b", 0, 0.8965, 0.5], ["H", "4c", 0.2012, 0.7154, 0.2654], ["Si", "4c", 0.2159, 0.3866, 0.6887], ["Si", "4c", 0.2219, 0.044, 0.6873], ["Si", "4c", 0.2276, 0.3014, 0.1957], ["Si", "4c", 0.2318, 0.1317, 0.1936], ["O", "4c", 0.1039, 0.7149, 0.2167], ["O", "4c", 0.1059, 0.6295, 0.7192], ["O", "4c", 0.1101, 0.8031, 0.7207], ["O", "4c", 0.113, 0.5428, 0.2255], ["O", "4c", 0.122, 0.8808, 0.2332], ["O", "4c", 0.1347, 0.4612, 0.7033], ["O", "4c", 0.1478, 0.9675, 0.6818], ["O", "4c", 0.1545, 0.3469, 0.3912], ["O", "4c", 0.1591, 0.3316, 0.8979], ["O", "4c", 0.1662, 0.088, 0.4003], ["O", "4c", 0.1719, 0.1022, 0.8932], ["O", "4c", 0.1731, 0.2161, 0.1959]], "relaxed_in": "r²SCAN", "starting_structure": "a calculated one from the Materials Project"}, "ground_state": {"method": "r²SCAN", "program": "dft", "energy_above_hull_meV_per_atom": 0, "magnetic_order": "none"}, "notes_on_the_results": {"notes": ["Where the asymmetry is near 1, Vzz's sign and axis say little.", "The remaining notes are on the crystal's structure and ground state.", "The crystal's relaxation began in space group P1 with 42 atoms in the primitive cell, and ended within 0.03 Å of the higher symmetry of space group C2."]}, "run_times": {"this_property": ["r²SCAN single point with electric field gradients (42 atoms, 108 k-points): 55 s on 16 vCPUs (Intel Xeon)."]}}